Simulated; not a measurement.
{"formula": "Ag2CdSiTeSe3", "space_group": "Cm", "property": "point defect", "of": {"defect": "In on Cd's site"}, "method": {"name": "HSE06 supercell at one k-point, with the atoms held where r²SCAN+rVV10 left them after a search in PBEsol, and corrected for its size", "program": "VASP 6.6.1, with our DFT code for the band gap and the permittivities, and pydefect 0.10.1 for the correction"}, "notes": ["Charges from +1 to −1 were calculated, in a supercell of 48 atoms whose images lie 11.1 Å apart. There, at one mean-value k-point, away from Γ, VASP relaxed twelve defect structures with PBEsol, and then, with r²SCAN+rVV10, the best at each charge that the defect held. A relaxation stops, often at its first step in the second functional, once it is predicted to gain under 4 meV more in the first or 8 meV in the second, and that gain is counted. One that runs out of steps may have up to 50 meV left. The size correction (after Kumagai and Oba) uses a static permittivity of 9.7 to 11.2 by axis.", "VASP then ran HSE06 on four of the defect's structures and on the perfect cell, with the atoms held. Those are the states that were stable in r²SCAN or might become so, and the hybrid hasn't tested any other charge. The valence-band top is the perfect cell's highest level, moved by r²SCAN's step from its k-point to the true top, and the gap of 1.2 eV is HSE06's by our DFT code. These values leave out spin–orbit coupling, which hardly changes the ground state's gap.", "Only the nearest neighbours are listed, so longer bonds may be left out.", "A shallow level's depth isn't the hybrid's own, since the model takes its mass and permittivity from the study in r²SCAN.", "The remaining notes are on the crystal's structure and ground state.", "r²SCAN+rVV10 puts Cu's and Ag's filled d levels too high, so such a compound's gap is typically 0.6 to 1.1 eV too narrow, and can close."], "structure": {"cell": {"a": 8.453, "b": 8.272, "c": 7.328, "beta": 124.04}, "sites": [["Ag", "4b", 0, 0.2284, 0], ["Cd", "2a", 0.4725, 0, 0.4823], ["Si", "2a", 0.965, 0, 0.4795], ["Te", "2a", 0.3234, 0, 0.7419], ["Se", "2a", 0.8543, 0, 0.7006], ["Se", "4b", 0.3675, 0.2787, 0.2518]], "relaxed_in": "r²SCAN+rVV10", "starting_structure": "a calculated one from the Open Quantum Materials Database"}, "values": {"host_band_gap_eV": 1.21, "stable_charges": [1, 0], "transition_levels": [{"charges": "+1/0", "above_valence_band_eV": 1.19, "below_conduction_band_eV": 0.02, "kind": "shallow donor"}]}, "ground_state": {"method": "r²SCAN+rVV10", "program": "our DFT code", "energy_above_hull_meV_per_atom": 62, "magnetic_order": "none"}, "notes_on_the_results": {"notes": ["As the Fermi level rises through the gap, the defect's charge goes from +1 to 0. (+1/0) is shallow: no deeper state of its electron was found, and a hydrogen-like model with a calculated band mass of 0.13 free-electron masses binds it by roughly 0.016 eV. No negative state was found to be stable in the gap (though the crossing (+1/−1) lies only 0.02 eV inside the conduction band).", "Counting from the valence-band top, the study from r²SCAN+rVV10's energies, in the same gap, has (+1/−1) at 1.10 eV.", "At a charge of +1, it has 3 Se at 2.66 Å and 1 Te at 2.80 Å, where Cd had 3 Se at 2.69 Å and 1 Te at 2.81 Å."], "on_the_method": {"known_error": "Twenty donors' levels were 0.13 eV from measured ones on average, but the eight deeper than 0.1 eV were 0.3 off and the worst 1.2."}}, "run_times": {"this_property": ["Our DFT code, r²SCAN single point, 2 runs (8 atoms): 11 s (45 k-points) and 22 s (180 k-points) on 4 vCPUs (AMD EPYC).", "Our DFT code, r²SCAN single point with band energies (8 atoms, 120 k-points, bands at 195 k-points): 22 s on 16 vCPUs (AMD EPYC).", "Our DFT code, r²SCAN single point with band energies, 2 runs (8 atoms, 120 k-points, bands at 15 k-points): 28 to 32 s each on 4 vCPUs (Intel Xeon).", "Our DFT code, HSE06 single point with band energies (8 atoms, 75 k-points, bands at 1 k-point): 80 s on 16 vCPUs (AMD EPYC).", "Our DFT code, r²SCAN single point with band energies (8 atoms, 100 k-points, bands at 4 k-points): 17 s on 4 vCPUs (AMD EPYC).", "Our DFT code, r²SCAN DFPT Γ-point phonons, permittivity and Born charges with their ground state (8 atoms, 180 k-points, further k-points of its own for the field's response): 2.6 min on 16 vCPUs (AMD EPYC).", "pydefect, finite-size charge corrections, 17 runs: 2 to 3 s each on 4 vCPUs (AMD EPYC), summing to 39 s.", "Its runs, timed or not, include those on the perfect crystal, and the semilocal search for the defect's structures."]}}